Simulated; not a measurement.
{"series": "Wet etching by water, with 3 further water molecules: [M(OH)₃–OSi(OH)₃]⁻", "what_changes": "the element M", "about": "These values are gathered from the members' own records, and the series may have further members that aren't given here. A pair of members is compared in the methods that have both. The methods disagree on it if two put it in opposite orders, each by more than any stated margin, and it's otherwise too close to tell if one is within that margin. Signs are counted likewise. A percentage is null where the mean size is within the margin. Agreement between methods doesn't show that they're right.", "quantities": [{"quantity": "the free-energy barrier at 25 °C, in kJ/mol, as the largest rise from the separate reactants, their complex or an intermediate", "methods_and_checks": ["Each cluster is a free molecule, whose name gives the bond that breaks after a dash, or as atoms 1 and 2 of its SMILES, and one step's rate isn't a film's etch rate. The functionals' values are def2-TZVPD single points by PySCF 2.15.1, in SMD water unless another continuum is named, on B3LYP-D4's structures, which a learned potential proposed, and with B3LYP-D4's vibrations. Any CCSD(T) is Psi4 1.11's DLPNO, with MP2's correction to the basis limit and ωB97M-V's solvation. The separate reactants are the cluster alone, and the etchant with its waters, each at 1 mol/L but for water, which is pure. Every method's barrier is along the path whose top is the lowest found by ωB97M-V, though it may start from a minimum beside that path, and every method's highest free energy is on that same path, which needn't be the lowest by the other methods. These calculations missed their check against measurements. ωB97M-V's barriers are 13 kJ/mol (17%) off on average for molecules in water, and order 49 of 53 clearly different pairs rightly, but its differences are about as far off as the measured ones are large. Against films' etch rates it's 27 kJ/mol (30%) off for Si, Ge and their compounds, and 44 (54%) too low for metals' oxides. It orders only 24 of 35 clear pairs of films rightly, and wrongly makes nitride faster than silica in dilute HF, and Ge slower than Si in H₂O₂.", "A metal starts with at most four neighbours here, fewer than it has in many solids, and so may react far more easily than its film. Its levels include its uptake of water, which is taken to be fast, so they aren't like for like with a nonmetal's. It can take up only the case's own few waters, which it shares with any second metal, so it may still have too few."], "members": [{"member": "[Al(OH)₃–OSi(OH)₃]⁻", "note": "Hydrolysis.", "ωB97M-V": 55.2, "PBE0-D3(BJ)": 63.4, "r²SCAN-D4": 56.6, "LC-ωPBE-D3(BJ)": 57.7, "ωB97M-V in C-PCM": 56.7}, {"member": "[Ga(OH)₃–OSi(OH)₃]⁻", "note": "Hydrolysis.", "ωB97M-V": 72.7}, {"member": "[In(OH)₃–OSi(OH)₃]⁻", "note": "Hydrolysis.", "ωB97M-V": 23.3, "PBE0-D3(BJ)": 18.4, "r²SCAN-D4": 23.9, "LC-ωPBE-D3(BJ)": 24.0, "ωB97M-V in C-PCM": 21.9}]}, {"quantity": "the path's highest free energy above the separate reactants at 25 °C, in kJ/mol", "methods_and_checks": ["Each cluster is a free molecule, whose name gives the bond that breaks after a dash, or as atoms 1 and 2 of its SMILES, and one step's rate isn't a film's etch rate. The functionals' values are def2-TZVPD single points by PySCF 2.15.1, in SMD water unless another continuum is named, on B3LYP-D4's structures, which a learned potential proposed, and with B3LYP-D4's vibrations. Any CCSD(T) is Psi4 1.11's DLPNO, with MP2's correction to the basis limit and ωB97M-V's solvation. The separate reactants are the cluster alone, and the etchant with its waters, each at 1 mol/L but for water, which is pure. Every method's barrier is along the path whose top is the lowest found by ωB97M-V, though it may start from a minimum beside that path, and every method's highest free energy is on that same path, which needn't be the lowest by the other methods. These calculations missed their check against measurements. ωB97M-V's barriers are 13 kJ/mol (17%) off on average for molecules in water, and order 49 of 53 clearly different pairs rightly, but its differences are about as far off as the measured ones are large. Against films' etch rates it's 27 kJ/mol (30%) off for Si, Ge and their compounds, and 44 (54%) too low for metals' oxides. It orders only 24 of 35 clear pairs of films rightly, and wrongly makes nitride faster than silica in dilute HF, and Ge slower than Si in H₂O₂.", "A metal starts with at most four neighbours here, fewer than it has in many solids, and so may react far more easily than its film. Its levels include its uptake of water, which is taken to be fast, so they aren't like for like with a nonmetal's. It can take up only the case's own few waters, which it shares with any second metal, so it may still have too few."], "members": [{"member": "[Al(OH)₃–OSi(OH)₃]⁻", "ωB97M-V": 55.0, "PBE0-D3(BJ)": 56.9, "r²SCAN-D4": 46.5, "LC-ωPBE-D3(BJ)": 57.7, "ωB97M-V in C-PCM": 49.7}, {"member": "[Ga(OH)₃–OSi(OH)₃]⁻", "ωB97M-V": 70.5}, {"member": "[In(OH)₃–OSi(OH)₃]⁻", "ωB97M-V": 21.9, "PBE0-D3(BJ)": 16.9, "r²SCAN-D4": 9.3, "LC-ωPBE-D3(BJ)": 24.0, "ωB97M-V in C-PCM": 10.4}]}, {"quantity": "the free energy of the whole reaction with the neutral reagent, between separate molecules with no explicit water at 25 °C, in kJ/mol", "methods_and_checks": ["Each cluster is a free molecule, whose name gives the bond that breaks after a dash, or as atoms 1 and 2 of its SMILES, and one step's rate isn't a film's etch rate. The functionals' values are def2-TZVPD single points by PySCF 2.15.1, in SMD water unless another continuum is named, on B3LYP-D4's structures, which a learned potential proposed, and with B3LYP-D4's vibrations. Any CCSD(T) is Psi4 1.11's DLPNO, with MP2's correction to the basis limit and ωB97M-V's solvation. The separate reactants are the cluster alone, and the etchant with its waters, each at 1 mol/L but for water, which is pure.", "Against eight measured equilibria, ωB97M-V's net reactions are 28 kJ/mol (109%) too favourable for the four in which HF replaces a borate's OH, and 6 (47%) off on average for the rest."], "members": [{"member": "[Al(OH)₃–OSi(OH)₃]⁻", "ωB97M-V": 23.9, "PBE0-D3(BJ)": 25.4, "r²SCAN-D4": 25.4, "LC-ωPBE-D3(BJ)": 24.9, "CCSD(T)": 24.9, "ωB97M-V in C-PCM": 31.6}, {"member": "[Ga(OH)₃–OSi(OH)₃]⁻", "ωB97M-V": 18.5, "PBE0-D3(BJ)": 19.9, "r²SCAN-D4": 20.0, "LC-ωPBE-D3(BJ)": 19.1, "CCSD(T)": 18.6, "ωB97M-V in C-PCM": 24.8}, {"member": "[In(OH)₃–OSi(OH)₃]⁻", "ωB97M-V": 21.0, "PBE0-D3(BJ)": 22.9, "r²SCAN-D4": 22.9, "LC-ωPBE-D3(BJ)": 22.3, "CCSD(T)": 22.1, "ωB97M-V in C-PCM": 25.7}], "agreement": {"margin": 4.0, "all methods": {"on_each_member's_sign": {"agree": 3, "disagree": 0}, "on_each_pair's_order": {"agree": 1, "disagree": 0, "too_close_to_tell": 2}}, "PBE0-D3(BJ) against ωB97M-V": {"on_each_member's_sign": {"agree": 3, "disagree": 0}, "on_each_pair's_order": {"agree": 1, "disagree": 0, "too_close_to_tell": 2}, "mean_difference": 1.6, "mean_absolute_difference_as_percent_of_the_mean_size": 7.6, "mean_absolute_difference_in_changes_between_members_as_percent_of_their_mean_size": null}, "r²SCAN-D4 against ωB97M-V": {"on_each_member's_sign": {"agree": 3, "disagree": 0}, "on_each_pair's_order": {"agree": 1, "disagree": 0, "too_close_to_tell": 2}, "mean_difference": 1.63, "mean_absolute_difference_as_percent_of_the_mean_size": 7.7, "mean_absolute_difference_in_changes_between_members_as_percent_of_their_mean_size": null}, "LC-ωPBE-D3(BJ) against ωB97M-V": {"on_each_member's_sign": {"agree": 3, "disagree": 0}, "on_each_pair's_order": {"agree": 1, "disagree": 0, "too_close_to_tell": 2}, "mean_difference": 0.967, "mean_absolute_difference_as_percent_of_the_mean_size": 4.6, "mean_absolute_difference_in_changes_between_members_as_percent_of_their_mean_size": null}, "CCSD(T) against ωB97M-V": {"on_each_member's_sign": {"agree": 3, "disagree": 0}, "on_each_pair's_order": {"agree": 1, "disagree": 0, "too_close_to_tell": 2}, "mean_difference": 0.733, "mean_absolute_difference_as_percent_of_the_mean_size": 3.5, "mean_absolute_difference_in_changes_between_members_as_percent_of_their_mean_size": null}, "ωB97M-V in C-PCM against ωB97M-V": {"on_each_member's_sign": {"agree": 3, "disagree": 0}, "on_each_pair's_order": {"agree": 1, "disagree": 0, "too_close_to_tell": 2}, "mean_difference": 6.23, "mean_absolute_difference_as_percent_of_the_mean_size": 29.5, "mean_absolute_difference_in_changes_between_members_as_percent_of_their_mean_size": null}}}]}